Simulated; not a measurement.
{"formula": "Ag3Sn2GeTe6", "space_group": "C2/m", "property": "orbital make-up of the electronic states", "method": {"name": "r²SCAN+rVV10, with Löwdin's projections of the states", "program": "our DFT code", "known_error": "In our tests on 61 crystals, our DFT code and VASP agreed within 0.05 eV on a centre and 1 point on a share nine times in ten, but another choice of orbitals often changes a share by 10 to 60% of itself, and typically moves a centre by 0.1 eV, or by 0.3 for an early metal's d and 0.7 for a metal's p."}, "notes": ["Our DFT code projects the states on free atoms' orbitals, made orthogonal by Löwdin's method, and our own script averages over energy, so counts and shares are approximate.", "A shell's centre is the mean energy of the middle 80% of its filled states, over all its element's atoms, and its marks are the means around their 10% and 90% points. Its count includes its share of the bonds, so a formally empty shell has one too.", "Energies are from the Fermi level, and states are counted down to −12 eV, or −17 for Sn 5s, Sn 5p, Ge 4s, Ge 4p, Te 5s and Te 5p. A shell may have gaps between its marks, so its centre is a mean and needn't be a level. Weight in a distant band can pull a mark far out, and the centre too.", "Densities of states are of both spins, and are converged to about 5%, except beside narrow peaks and in dips. Those at the Fermi level are averaged over about 0.1 eV, so beside a steep edge they take in its tail.", "The rest of the states lies in shells that aren't named, such as most elements' outer s, or in no orbital, as between the atoms. Most metals' empty p shells aren't projected on, so their neighbours' counts and shares take in part of that weight.", "These states are calculated without spin–orbit coupling, which would split Sn 5p and Te 5p."], "values": {"filled_shells": {"Ag 4d": {"electrons_per_atom": 9.9, "centre_eV": -4.3, "lower_mark_eV": -5.0, "upper_mark_eV": -3.0}, "Sn 5s": {"electrons_per_atom": 1.6, "centre_eV": -6.8, "lower_mark_eV": -10.8, "upper_mark_eV": -1.7}, "Sn 5p": {"electrons_per_atom": 2.1, "centre_eV": null, "lower_mark_eV": null, "upper_mark_eV": -1.2}, "Ge 4s": {"electrons_per_atom": 1.8, "centre_eV": -7.52, "lower_mark_eV": -11.2, "upper_mark_eV": -1.7}, "Ge 4p": {"electrons_per_atom": 2.2, "centre_eV": null, "lower_mark_eV": null, "upper_mark_eV": -1.2}, "Te 5s": {"electrons_per_atom": 1.8, "centre_eV": -11.28, "lower_mark_eV": -12.3, "upper_mark_eV": -6.6}, "Te 5p": {"electrons_per_atom": 4.4, "centre_eV": -2.84, "lower_mark_eV": -6.0, "upper_mark_eV": -0.6}}, "states_at_the_fermi_level_per_eV_per_atom": 0.24, "mean_states_per_eV_per_atom_in_ranges_from_the_fermi_level": {"−1.5 to 0 eV": 0.57, "−0.3 to 0 eV": 0.4, "0 to 0.3 eV": 0.24, "0 to 1.5 eV": 0.2}, "shares_at_the_fermi_level_percent": {"Te 5p": 60, "Sn 5s": 11, "Ag 4d": 7, "Ge 4s": 5, "Sn 5p": 5, "Ge 4p": 3, "Te 5s": 2, "the rest": 7}, "states_at_the_fermi_level_per_eV_per_atom_of_its_element": {"Ag 4d": 0.066, "Sn 5s": 0.16, "Sn 5p": 0.074, "Ge 4s": 0.16, "Ge 4p": 0.088, "Te 5s": 0.01, "Te 5p": 0.29}}, "structure": {"cell": {"a": 18.38, "b": 4.206, "c": 8.443, "beta": 103.51}, "sites": [["Ag", "2a", 0, 0, 0], ["Ag", "4i", 0.331, 0, 0.6656], ["Sn", "4i", 0.3358, 0, 0.1701], ["Ge", "2c", 0, 0, 0.5], ["Te", "4i", 0.1647, 0, 0.089], ["Te", "4i", 0.1652, 0, 0.5749], ["Te", "4i", 0.4968, 0, 0.7455]], "relaxed_in": "r²SCAN+rVV10", "starting_structure": "a calculated one from the Alexandria database"}, "ground_state": {"method": "r²SCAN+rVV10", "program": "our DFT code", "energy_above_hull_meV_per_atom": 8, "magnetic_order": "none"}, "notes_on_the_results": {"notes": ["Part of Sn 5p lies far down, among the s bands, which pull its lower mark down to −11.6 eV, and can pull its centre too, which comes out at −4.32 eV, so neither is given as a value.", "Part of Ge 4p lies far down, among the s bands, which pull its lower mark down to −10.7 eV, and can pull its centre too, which comes out at −3.83 eV, so neither is given as a value.", "Within 1.5 eV of the Fermi level the density of states, per eV and atom and averaged over about 0.1 eV, is highest (0.67) at the lower end of that range. Within 1.5 eV of the Fermi level it is lowest (0.11) at +1.25 eV."]}, "run_times": {"this_property": ["Our DFT code, r²SCAN+rVV10 single point with density of states (12 atoms, 405 k-points, 2,048-point k-mesh for the density of states): 2.1 min on 16 vCPUs (AMD EPYC)."]}}